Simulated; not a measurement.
{"formula": "MgC2O4·2H2O", "space_group": "Fddd", "property": "dielectric response", "method": {"name": "r²SCAN perturbation theory for the field, and r²SCAN+rVV10 finite displacements for the vibrations, at 0 K", "program": "dft", "known_error": "In our tests against measurements, in r²SCAN, electronic permittivities of main-group and closed-shell compounds were typically 4% too high (65 crystals), but no tested crystal was molecular or hydrogen-bonded."}, "notes": ["Harmonic stretches of bonds to H lie several per cent above the real ones.", "The indices and the reflectance, at normal incidence, hold well below the gap and above the vibrations, and the polarisability is by Clausius and Mossotti's relation. A single permittivity is a mean over directions, and the single index and the reflectance follow from the mean electronic permittivity. The principal indices are listed lowest first, and the birefringence is their spread.", "Tensors have x along a and y in the plane of a and b, and a Born tensor is that of the atom at its site's listed position, with a row for each direction of the field. An element's sites are numbered in the structure's order.", "The listed frequencies are harmonic, at Γ and transverse, with each degenerate set given once, and a negative one is imaginary. Stability away from Γ wasn't calculated.", "The remaining notes are on the crystal's structure and ground state.", "The gap in r²SCAN+rVV10 is typically 20 to 30% too narrow, by our tests."], "structure": {"origin_choice": 2, "cell": {"a": 5.388, "b": 12.239, "c": 15.294}, "sites": [["Mg", "8a", 0.125, 0.125, 0.125], ["H", "32h", 0.1054, 0.3366, 0.0728], ["C", "16g", 0.125, 0.125, 0.574], ["O", "16f", 0.125, 0.2915, 0.125], ["O", "32h", 0.0828, 0.3723, 0.7872]], "relaxed_in": "r²SCAN+rVV10", "starting_structure": "a measured one from the Crystallography Open Database"}, "values": {"static_permittivity": null, "electronic_permittivity": 2.27, "ionic_permittivity": null, "refractive_index": 1.51, "principal_refractive_indices": [1.383, 1.553, 1.574], "birefringence": 0.192, "reflectance_below_the_gap": 0.041, "electronic_polarisability_Å3_per_formula_unit": 8.94, "static_permittivity_tensor": null, "electronic_permittivity_tensor": [[2.48, 0, 0], [0, 1.91, 0], [0, 0, 2.41]], "born_charges_e": [{"site": "Mg", "mean": 2.06, "tensor": [[2.65, 0, 0], [0, 1.99, 0], [0, 0, 1.55]]}, {"site": "H", "mean": 0.62, "tensor": [[0.41, -0.1, 0.26], [-0.04, 0.37, -0.25], [0.1, -0.33, 1.09]]}, {"site": "C", "mean": 1.46, "tensor": [[2.7, 0.1, 0], [-0.03, 0.39, 0], [0, 0, 1.27]]}, {"site": "O1", "mean": -1.13, "tensor": [[-0.96, 0, -0.27], [0, -0.97, 0], [-0.11, 0, -1.45]]}, {"site": "O2", "mean": -1.3, "tensor": [[-1.95, 0.01, 0.59], [-0.01, -0.58, 0.1], [0.22, 0.08, -1.38]]}], "infrared_active_frequencies_cm-1": [76, 76, 147, 215, 217, 229, 289, 299, 319, 390, 435, 459, 486, 514, 604, 673, 686, 713, 713, 837, 853, 1348, 1579, 1648, 1676, 3441, 3482, 3495], "permittivity_that_each_adds": null, "other_optical_frequencies_cm-1": [-67, 70, 108, 109, 118, 123, 199, 203, 210, 223, 241, 265, 282, 320, 344, 357, 392, 447, 455, 507, 507, 533, 535, 604, 679, 686, 740, 755, 758, 765, 848, 856, 930, 930, 1363, 1459, 1460, 1592, 1620, 1634, 1650, 1675, 3444, 3455, 3483, 3503, 3508], "highest_polar_longitudinal_frequency_cm-1": 3606}, "ground_state": {"method": "r²SCAN+rVV10", "program": "dft", "energy_above_hull_meV_per_atom": 40, "magnetic_order": "none"}, "notes_on_the_results": {"notes": ["The static permittivity is too unsure to count as a result. A vibration at Γ is imaginary, at 67i cm⁻¹, so in r²SCAN+rVV10 the crystal would distort, unless zero-point motion or heat holds it. The ions' response holds only at a minimum. Moving the atoms along the vibration at 67i cm⁻¹ would lower the space group to C2/c. As calculated, the static permittivity would be 11.0 along a, 2.90 along b and 4.28 along c, with a mean of 6.05.", "The lowest optical vibration's kinetic energy is 79% O and 11% Mg, and the highest one's 92% H.", "By site, the lowest vibration's kinetic energy is 51% O1, 28% O2 and 11% Mg.", "The structure's symmetry forbids piezoelectricity."]}, "run_times": {"this_property": ["r²SCAN+rVV10 finite-difference Γ-point phonons with their ground state (26 atoms, 45 k-points): 67 s on 16 vCPUs (AMD EPYC).", "r²SCAN DFPT permittivity and Born charges with their ground state (26 atoms, 45 k-points, further k-points of its own for the field's response): 12 s on 16 vCPUs (AMD EPYC).", "Together these used 21 vCPU-minutes."]}}